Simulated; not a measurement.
{"formula": "MgZn3O4", "space_group": "Pmn2_1", "property": "spin–orbit splittings at the band edges", "method": {"name": "r²SCAN with spin–orbit coupling", "program": "dft", "known_error": "In our tests on 11 semiconductors with no atom heavier than tellurium, r²SCAN's split-off energies were typically 5% under the measured ones (in Carrier and Wei, arXiv:cond-mat/0403409), while its gaps are usually too narrow, and its spin splittings have had only one test against measurement (Sakano et al., arXiv:1205.3005)."}, "notes": ["The bands, and so the gap, were made self-consistent with spin–orbit coupling, with no atom moved.", "The remaining notes are on the crystal's structure and ground state.", "The gap of an oxide of Zn, Cd, In or tetravalent Sn in r²SCAN is often half the real one."], "values": {"r²SCAN_gap_without_the_coupling_eV": 1.95, "r²SCAN_gap_with_the_coupling_eV": 1.94, "valence_top_at": "Γ", "conduction_bottom_at": "Γ", "valence_spin_splitting_meV": 0, "valence_spin_splitting_coefficient_α_eV_Å": "under 0.05", "conduction_spin_splitting_meV": 0, "conduction_spin_splitting_coefficient_α_eV_Å": "under 0.05"}, "measured": ["Measured on Mg0.25Zn0.75O (alloy, wurtzite, P63mc): band gap 3.8 eV (film, 300 K, optical absorption).", "Measured on MgZn3O4 (alloy, P63mc): band gap 3.83 eV (film, optical absorption)."], "structure": {"cell": {"a": 6.487, "b": 5.616, "c": 5.185}, "sites": [["Mg", "2a", 0, 0.166, 0], ["Zn", "2a", 0, 0.8308, 0.4998], ["Zn", "4b", 0.2499, 0.3342, 0.5001], ["O", "2a", 0, 0.1658, 0.6193], ["O", "2a", 0, 0.8339, 0.1174], ["O", "4b", 0.2486, 0.3325, 0.1177]], "relaxed_in": "r²SCAN", "starting_structure": "a calculated one from the Alexandria database"}, "ground_state": {"method": "r²SCAN", "program": "dft", "energy_above_hull_meV_per_atom": 24, "magnetic_order": "none"}, "notes_on_the_results": {"notes": ["Without the coupling, the valence edge at Γ has three levels within 56 meV. With it, the second pair of levels there lies 31 meV lower than the first, and the third 70 meV lower. The closest fit to one threefold level has a split-off energy of 35 meV, with the reverse of the coupling's sign in p orbitals. That doesn't count as a value, since unrelated levels can fit so small an energy by chance.", "Without the coupling, the conduction edge isn't a threefold level that lies clear of the other bands, so it gets no split-off energy.", "Spins at the valence edge: the band's two branches lie within 1 meV of each other. Near Γ they have no splitting that is linear in k, or one with a coefficient under 0.05 eV Å.", "Spins at the conduction edge: the band's two branches lie within 1 meV of each other. Near Γ they have no splitting that is linear in k, or one with a coefficient under 0.05 eV Å."]}, "run_times": {"this_property": ["r²SCAN+SOC single point with band energies (16 atoms, 48 k-points, with a search for the band edges): 5.5 min on 16 vCPUs (Intel Xeon)."]}}